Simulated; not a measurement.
{"formula": "SrPd2InSi", "space_group": "P4/nmm", "property": "optical response and colour of a metal", "method": {"name": "r²SCAN", "program": "dft", "known_error": "In our tests on 21 metals, its reflectance near 633 nm missed the measured one by 4 percentage points in the median, but by 19 to 28 in copper, TiN and AuAl₂, and in an earlier test by 38 in VN."}, "notes": ["The spectrum is that of independent particles, without local fields or spin–orbit coupling. The free electrons' damping isn't calculated, but taken as 0.1 eV. The transitions between bands are smeared by 0.1 eV, and their lifetimes, which would smooth peaks and dips, are left out.", "A reflectance is a flat surface's at normal incidence, and the colour is that of its mirror reflection in daylight. They and ε are means over polarisations. The film is free-standing and has that mean ε, and the sunlight is AM1.5G. The sphere is far smaller than the wavelength, and a value for a range is a mean over photon energy. The dip is the lowest clear local minimum from 390 to 750 nm, and its place is only rough.", "The lowest plasmon is taken as the first energy at which ε₁ rises through zero with an ε₂ under 2, or under 5 if that zero is sharp. The strongest peak of energy loss can lie far higher. Over 8 eV ε₁ often grazes zero, so the plasmon can be many eV wide, and another zero could have counted. Its energy hasn't been tested against measurement."], "values": {"unscreened_plasma_energy_of_free_electrons_eV": 4.98, "least_unscreened_plasma_energy_over_polarisations_eV": 4.16, "polarisation_of_plasmon_and_onset": "across c", "lowest_plasmon_eV": 12.8, "interband_onset_eV": null, "reflectance_percent": {"450 nm": 50, "550 nm": 68, "633 nm": 73, "650 nm": 73}, "permittivity_at_633_nm": {"ε1": -13, "ε2": 9.9}, "dip_in_reflectance": {"wavelength_nm": 410, "reflectance_percent": 32}, "interband_ε2": {"0.5 eV": 76, "0.75 eV": 46, "1 eV": 31, "1.25 eV": 21, "1.5 eV": 19, "2 eV": 8.8, "3 eV": 5.0, "5 eV": 5.4}, "plasmonic_quality_−ε1/ε2_at_633_nm": 1.3, "colour_CIELAB": {"L*": 86, "a*": -2, "b*": 17, "C*": 17}, "sunlight_absorbed_by_an_opaque_piece_percent": 30, "daylight_through_a_10_nm_film_percent": 45, "width_of_hyperbolic_range_eV": 0.0, "absorption_of_a_small_sphere_in_water_um2_per_um3": {"400 to 700 nm": 36, "700 to 1350 nm": 4.4}, "mean_interband_ε2_from_800_to_2500_nm": 35}, "structure": {"origin_choice": 2, "cell": {"a": 4.398, "c": 10.656}, "sites": [["Sr", "2c", 0.25, 0.25, 0.2342], ["Pd", "2a", 0.75, 0.25, 0], ["Pd", "2c", 0.25, 0.25, 0.6659], ["In", "2b", 0.75, 0.25, 0.5], ["Si", "2c", 0.25, 0.25, 0.892]], "relaxed_in": "r²SCAN", "starting_structure": "a guess, made by putting other elements into another crystal's structure, and relaxing or resizing it with learned potentials"}, "ground_state": {"method": "r²SCAN", "program": "dft", "energy_above_hull_meV_per_atom": 0, "magnetic_order": "none"}, "notes_on_the_results": {"notes": ["The free electrons' plasma energy is 4.98 eV (5.3 across c and 4.2 along c). The plasmon is given for light polarised across c, where the crystal conducts best. That polarisation's ε₁ first rises through zero at 4.19 eV, but with an ε₂ of 5.0 that is too damped to count as a plasmon. The lowest zero that is sharp, or has little loss, is the plasmon at 12.80 eV.", "Up to 8 eV, the mean ε₂ of the transitions between bands has a local peak of 6.5 at 3.2 eV. For light polarised across c, the ε₂ of the transitions between bands is already over 1 at 0.3 eV, the lowest energy that is looked at, so no onset is given. A clear window, in which it stays under 1 just above the plasmon, is looked for only where the plasmon lies under 5 eV.", "At 633 nm, depending on the polarisation, it reflects 70% across c and 78% along c, a contrast of 8 points.", "Between 0.5 and 5 eV, a small sphere of it in water absorbs with its most prominent peak at 2.74 eV, where its cross-section for each volume is 73 μm² per μm³ and ε is −3.3 + 2.5i for the polarisation that absorbs most. The sphere's plasmon needs ε₁ near −3.5 and a small ε₂.", "From 5.30 eV to 6.43 eV, ε₁ is negative for one polarisation and positive for another, and that is the widest of several such stretches. But to count as hyperbolic it has to be larger in size than ε₂ in both, and no such range is 0.05 eV wide. Within that stretch it comes nearest at 6.12 eV, where ε is 0.60 + 4.4i across c and −0.94 + 3.8i along c."]}, "run_times": {"this_property": ["r²SCAN single point with independent-particle optics (10 atoms, 294 k-points, 90 empty bands): 34 min on 4 vCPUs (AMD EPYC)."]}}